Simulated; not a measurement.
{"formula": "Zr4RhPt", "space_group": "I422", "property": "Bader charges", "method": {"name": "r²SCAN, with Bader's analysis of the density", "program": "our DFT code", "known_error": "In our tests on over 100 crystals, our DFT code's and VASP's mean charges of an element differed by 0.01 e in the median, and by about 0.3 e at most, in perchlorates, where our DFT code's match a calculation with all the electrons."}, "notes": ["A Bader charge is not an oxidation state: in a salt it's usually smaller, and in an alloy it also counts how the atoms share the space.", "Our own script averages the atoms' charges, and gives any maximum of the density on a bond between two like atoms of a non-metal or metalloid to those atoms.", "Electrons between the atoms, as in an electride, count as an atom's unless the density has a maximum there.", "The values leave out spin–orbit coupling."], "values": {"mean_charges_e": {"Zr": 0.97, "Rh": -1.73, "Pt": -2.16}, "mean_basin_volumes_Å3": {"Zr": 18.1, "Rh": 22.7, "Pt": 25.1}}, "structure": {"cell": {"a": 6.581, "c": 5.552}, "sites": [["Zr", "8j", 0.1627, 0.6627, 0.25], ["Rh", "2a", 0, 0, 0], ["Pt", "2b", 0, 0, 0.5]], "relaxed_in": "r²SCAN", "starting_structure": "a calculated one from the Alexandria database"}, "ground_state": {"method": "r²SCAN", "program": "our DFT code", "energy_above_hull_meV_per_atom": 0, "magnetic_order": "none"}, "run_times": {"this_property": ["Our DFT code, r²SCAN single point with Bader charges (6 atoms, 9×9×9 k-mesh): 20 s on 4 vCPUs (AMD EPYC)."]}}